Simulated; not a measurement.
{"formula": "LaRhSi", "space_group": "P2_13", "property": "surface energy and work function", "of": {"face": "(1 1 1)", "terminations": ["Rh, with 3 Si at 0.39 Å beneath it as cut", "La, with Si at 0.40 Å beneath it as cut"]}, "method": {"name": "r²SCAN on a slab", "program": "dft", "known_error": "In our r²SCAN tests, work functions were 0.2 eV too low on average and up to 0.7 (37 faces of 16 crystals), and five elements' mean surface energies within 21% of measurement; compounds' are untested."}, "notes": ["The surface stress is rough: in our test on one face of a metal, it went from 0.8 to 1.9 N/m with the mesh and the thickness.", "The cut breaks 18.4 La–Si (3.29 to 3.58 Å), 8.5 La–La (3.92 Å), 8.5 La–Rh (3.16 Å) and 4.2 Rh–Si (2.32 Å) bonds per nm², for the two new faces together.", "The slab's two sides differ, so its energy and stress are their means, and any pair of numbers is in the order of the terminations.", "The slab is bare and stoichiometric. A learned potential (PET-OMat) chose its cut and starting positions, from which r²SCAN relaxed it, with its middle held. A reconstruction may have been missed, and no other thickness was tried."], "values": {"mean_surface_energy_J_per_m2": 1.45, "work_function_eV": [4.04, 3.72], "mean_tensile_surface_stress_averaged_over_directions_N_per_m": 1.1, "outer_atoms_move_out_from_slab_middle_A": [{"Rh": 0.16}, {"La": -0.27}]}, "structure": {"cell": {"a": 6.392}, "sites": [["La", "4a", 0.1119, 0.1119, 0.1119], ["Rh", "4a", 0.8282, 0.8282, 0.8282], ["Si", "4a", 0.4094, 0.4094, 0.4094]], "relaxed_in": "r²SCAN", "starting_structure": "a calculated one from the Materials Project", "slab": {"atoms": 36, "thickness_A": 11.1, "surface_cell": {"a": 9.04, "b": 9.04, "gamma": 60.0}}}, "ground_state": {"method": "r²SCAN", "program": "dft", "energy_above_hull_meV_per_atom": 0, "magnetic_order": "none"}, "notes_on_the_results": {"notes": ["Another cut of this face gives 1.5 J/m², as the mean of its two sides."]}, "run_times": {"this_property": ["The learned potential PET-OMat, first guess at the structure, which DFT may not use (12 atoms): 13 s on 4 vCPUs (AMD EPYC).", "The learned potential PET-OMat, screening and relaxations of candidate slabs, 3 runs (at most 112 atoms): from 63 s (1 face) to 3.6 min (9 faces) on 16 vCPUs, summing to 6.3 min.", "r²SCAN relaxation in a fixed cell, 5 runs (cell with vacuum): from 45 s (36 atoms, 16 k-points, 6 steps) to 5.9 min (72 atoms, 12 k-points, 7 steps) on 16 vCPUs (AMD EPYC), summing to 12 min.", "r²SCAN single point, 8 runs: from 30 s (12 atoms, 891 k-points) to 4.4 min (72 atoms, 24 k-points, cell with vacuum) on 16 vCPUs (AMD EPYC), summing to 11 min.", "r²SCAN single point (12 atoms, 648 k-points): 81 s on 4 vCPUs (AMD EPYC).", "Together these used 8.0 vCPU-hours.", "These runs were for 5 cuts of its faces together."]}}